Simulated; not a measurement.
{"formula": "Ag2Al2TeS3", "space_group": "C2", "property": "point defect", "of": {"defect": "N on S's site", "site": ["S", "2b", 0, 0.7446, 0.5]}, "method": {"name": "r²SCAN supercell at one k-point, searched from several starting structures in PBEsol, corrected for its size, and set against HSE06's band edges", "program": "VASP 6.6.1, with our DFT code for the band edges and the permittivity, and pydefect 0.10.1 for the correction", "known_error": "Twenty-four acceptors' levels were 0.26 eV from measured ones on average, and mostly too deep; formation energies were 0.5 eV off for Schottky and Frenkel pairs, nearly all in halides, and a like calculation of neutral oxygen vacancies was 0.8 eV off."}, "notes": ["N₂ is taken as no richer than at 1000 K and 1 bar, and all else is at 0 K.", "The remaining notes are on the crystal's structure and ground state.", "r²SCAN puts Cu's and Ag's filled d levels too high, so such a compound's gap is typically 0.6 to 1.1 eV too narrow, and can close."], "caution": "Some of these results are doubtful; see the notes after them.", "structure": {"cell": {"a": 12.043, "b": 5.796, "c": 6.028, "beta": 117.45}, "sites": [["Ag", "4c", 0.1412, 0, 0.8708], ["Al", "4c", 0.1313, 0.544, 0.3967], ["Te", "2a", 0, 0.3008, 0], ["S", "2b", 0, 0.7446, 0.5], ["S", "4c", 0.2496, 0.2874, 0.6989]], "relaxed_in": "r²SCAN", "starting_structure": "a calculated one from the Open Quantum Materials Database"}, "values": {"host_band_gap_eV": 2.6, "stable_charges": [0, -1], "transition_levels": [{"charges": "0/-1", "above_valence_band_eV": 0.22, "below_conduction_band_eV": 2.38, "kind": "probably a shallow acceptor"}], "formation_energy_with_fermi_level_at_valence_band_top_eV": {"0": 3.22, "-1": 3.44}, "formation_energy_with_fermi_level_in_mid_gap_eV": 2.14, "growth_for_these_energies": {"favours_the_defect": "most", "chemical_potentials_from_elements_at_0_K_eV": {"N": -1.31, "S": -0.77}, "in_equilibrium_with": ["the phases into which the crystal would decompose, in its place", "elemental Te", "solid Ag₂Te from our own calculations", "solid Al₂S₃ from the Materials Project", "solid AlN from the Materials Project", "solid AgAlS₂ from the Materials Project"]}, "unpaired_electrons": {"0": 1, "-1": 0}}, "ground_state": {"method": "r²SCAN", "program": "our DFT code", "energy_above_hull_meV_per_atom": 49, "magnetic_order": "none"}, "notes_on_the_results": {"notes": ["Charges from +1 to −1 were calculated, in a supercell of 48 atoms whose images lie 10.7 Å apart. There, at one mean-value k-point, away from Γ, VASP relaxed ten defect structures with PBEsol, and then, with r²SCAN, the best at each charge that the defect held. A relaxation stops, often at its first step in the second functional, once it is predicted to gain under 4 meV more in the first or 8 meV in the second, and that gain is counted. One that runs out of steps may have up to 50 meV left. The size correction (after Kumagai and Oba) uses a static permittivity of 8.0 to 8.7 by axis. Of two sites it is on the one that is lowest at a charge of −1, by 0.05 eV in PBEsol. Its other charges were started only there, and on another site its levels may differ.", "Aligned by the mean electrostatic potential, HSE06's valence-band top lies 0.45 eV below r²SCAN's, and its conduction-band bottom 0.09 eV above r²SCAN's, whose gap is 2.06 eV with the supercell's settings. These values leave out spin–orbit coupling, which narrows the ground state's gap by 0.05 eV. Unless it is said below, a deep level stays put while those edges move, so its depth changes by that edge's shift.", "At a charge of 0 the hole has a wide orbital made of the band's own states, so that hole's energy is counted from the valence-band top, and moves with it from r²SCAN to HSE06.", "At a charge of −1, it has 2 Al at 1.80 Å and 2 Ag at 2.25 Å, where S had 2 Al at 2.27 Å and 2 Ag at 2.56 Å, and lies 0.3 Å off the site. At a charge of 0, with one unpaired electron and 48% of the atoms' spin on two Te, four Ag and one N, it has 2 Al at 1.80 Å and 2 Ag at 2.25 Å, where S had 2 Al at 2.27 Å and 2 Ag at 2.56 Å, and lies 0.3 Å off the site.", "These energies put the crystal 49 meV per atom above its competing phases of other formulas, so it is taken as level with them, which narrows the chemical potentials' range or fixes them.", "The following capture's numbers are only for information, and aren't settled, since a carrier has a wide orbital, which so small a cell confines. At a charge of 0 the defect can capture an electron from the conduction-band bottom, which frees 2.38 eV. The atoms then move, by 0.7 amu^½ Å in mass-weighted distance, and give 0.09 eV to phonons, so the emission peaks at 2.29 eV. Of that relaxation, 0.08 eV is the correction for the cell's size, mostly for the ions' polarisation beyond it. The motion and its forces are only those within the cell. They relax too little within the cell for the phonons' energy to be told from noise, but by a classical estimate the band is 0.16 eV wide at half its height at 300 K. As it came, that energy is 36 meV, for a Huang–Rhys factor of 2.6, which is only for information. The two states' parabolas cross 13.8 eV up, which is the classical barrier to capture without light. Any error in HSE06's gap passes into these energies.", "With the Fermi level at the valence-band top, the formation energy is 3.36 eV at a charge of +1. By these runs that charge is never stable, and in a larger cell the defect may not keep it.", "The level (0/−1) is probably shallow, since nearly all of its depth is the correction for the cell's size. Only the nearest neighbours are listed, so longer bonds may be left out. HSE06 often makes so wide a gap too narrow, by a few tenths of an eV or, in the widest, by over 2 eV, so levels may lie further from one edge or both than is given, and one just inside the true gap may be missed. The edges' error also passes into the formation energies of charged states, and of those with a shallow or localised carrier."]}, "run_times": {"this_property": ["Our DFT code, r²SCAN single point (8 atoms, 60 k-points): 9 s on 4 vCPUs (AMD EPYC).", "Our DFT code, HSE06 single point with band energies (8 atoms, 60 k-points, bands at 3 k-points): 64 s on 16 vCPUs (AMD EPYC).", "Our DFT code, r²SCAN single point with band energies (8 atoms, 5×5×5 k-mesh, bands at 4 k-points): 18 s on 4 vCPUs (AMD EPYC).", "Our DFT code, r²SCAN DFPT Γ-point phonons, permittivity and Born charges with their ground state (8 atoms, 96 k-points, further k-points of its own for the field's response): 30 s on 16 vCPUs (AMD EPYC).", "pydefect, finite-size charge corrections, 11 runs: 2 s each on 4 vCPUs (AMD EPYC), summing to 22 s.", "Its runs, timed or not, include those on the perfect crystal, and any on an element, but not those behind its hull of competing phases."]}}